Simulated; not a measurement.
{"formula": "Y4PtSeS2", "space_group": "P2/m", "property": "Bader charges", "method": {"name": "r²SCAN, with Bader's analysis of the density", "program": "our DFT code", "known_error": "In our tests on over 100 crystals, our DFT code's and VASP's mean charges of an element differed by 0.01 e in the median, and by about 0.3 e at most, in perchlorates, where our DFT code's match a calculation with all the electrons."}, "notes": ["Sites are numbered by element in the order of the structure's list, and are given only where an element's atoms differ by 0.05 e or more.", "A Bader charge is not an oxidation state: in a salt it's usually smaller, and in an alloy it also counts how the atoms share the space.", "Our own script averages the atoms' charges, and gives any maximum of the density on a bond between two like atoms of a non-metal or metalloid to those atoms.", "Electrons between the atoms, as in an electride, count as an atom's unless the density has a maximum there.", "The values leave out spin–orbit coupling."], "structure": {"cell": {"a": 7.011, "b": 3.944, "c": 7.003, "beta": 109.12}, "sites": [["Y", "2m", 0.2399, 0, 0.7412], ["Y", "2n", 0.2393, 0.5, 0.2468], ["Pt", "1a", 0, 0, 0], ["Se", "1e", 0.5, 0.5, 0], ["S", "1f", 0, 0.5, 0.5], ["S", "1g", 0.5, 0, 0.5]], "relaxed_in": "r²SCAN", "starting_structure": "a calculated one from the Alexandria database"}, "values": {"mean_charges_e": {"Y": 1.78, "Pt": -2.3, "Se": -1.56, "S": -1.63}, "charges_of_unlike_sites_e": {"S1": -1.66, "S2": -1.59}, "mean_basin_volumes_Å3": {"Y": 15.4, "Pt": 34.2, "Se": 30.9, "S": 28.2}}, "ground_state": {"method": "r²SCAN", "program": "our DFT code", "energy_above_hull_meV_per_atom": 35, "magnetic_order": "none"}, "run_times": {"this_property": ["Our DFT code, r²SCAN single point with Bader charges (8 atoms, 480 k-points): 15 s on 16 vCPUs (AMD EPYC)."]}}